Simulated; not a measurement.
{"formula": "Tl3Cu2PdBr8", "space_group": "P-3m1", "property": "orbital make-up of the electronic states", "method": {"name": "r²SCAN+U+rVV10 (U = 3 eV on Cu), with Löwdin's projections of the states", "program": "our DFT code", "known_error": "In our tests on eleven compounds of Cr to Ni, VASP's U, which acts on other orbitals than our DFT code's, gave the d states 1 to 9 points more of the valence edge, in one made the lowest empty state another band's, and moved the d states' centre up by up to 0.4 eV and the anion's p down by up to 0.6 in the five where those were compared, while another choice of orbitals often changes a share by 10 to 60% of itself."}, "notes": ["Our DFT code projects the states on free atoms' orbitals, made orthogonal by Löwdin's method, and our own script averages over energy, so counts and shares are approximate.", "A shell's centre is the mean energy of the middle 80% of its filled states, over all its element's atoms, and its marks are the means around their 10% and 90% points. Its count includes its share of the bonds, so a formally empty shell has one too.", "Energies are from the Fermi level, and states are counted down to −12 eV, or −17 for Tl 6s, Tl 6p and Br 4p. A shell may have gaps between its marks, so its centre is a mean and needn't be a level. Weight in a distant band can pull a mark far out, and the centre too.", "The U lowers the filled states of the shell that it acts on and raises the empty ones, so these figures depend on its size.", "Densities of states are of both spins, and are converged to about 5%, except beside narrow peaks and in dips. Those at the Fermi level are averaged over about 0.1 eV, so beside a steep edge they take in its tail.", "The rest of the states lies in shells that aren't named, such as most elements' outer s, or in no orbital, as between the atoms. Most metals' empty p shells aren't projected on, so their neighbours' counts and shares take in part of that weight.", "These states are calculated without spin–orbit coupling, which would split Br 4p and Tl 6p.", "The remaining notes are on the crystal's structure and ground state.", "r²SCAN+U+rVV10 can choose the wrong magnetic order, or give one to a crystal that really has none."], "caution": "The crystal's structure or ground state is in some doubt; see the notes after the results.", "values": {"filled_shells": {"Tl 6s": {"electrons_per_atom": 2.0, "centre_eV": -4.38, "lower_mark_eV": -5.7, "upper_mark_eV": -1.6}, "Tl 6p": {"electrons_per_atom": 0.8, "centre_eV": null, "lower_mark_eV": null, "upper_mark_eV": -1.5}, "Cu 3d": {"electrons_per_atom": 9.7, "centre_eV": -2.64, "lower_mark_eV": -4.1, "upper_mark_eV": -1.1}, "Pd 4d": {"electrons_per_atom": 8.8, "centre_eV": -3.01, "lower_mark_eV": -5.2, "upper_mark_eV": -1.3}, "Br 4p": {"electrons_per_atom": 5.4, "centre_eV": -2.73, "lower_mark_eV": -5.2, "upper_mark_eV": -1.1}}, "states_at_the_fermi_level_per_eV_per_atom": 0.25, "mean_states_per_eV_per_atom_in_ranges_from_the_fermi_level": {"−1.5 to 0 eV": 0.78, "−0.3 to 0 eV": 0.2, "0 to 0.3 eV": 0.31, "0 to 1.5 eV": 0.14}, "shares_at_the_fermi_level_percent": {"Br 4p": 49, "Pd 4d": 31, "Cu 3d": 12, "Tl 6s": 1, "Tl 6p": 1, "the rest": 6}, "states_at_the_fermi_level_per_eV_per_atom_of_its_element": {"Tl 6s": 0.013, "Tl 6p": 0.013, "Cu 3d": 0.21, "Pd 4d": 1.08, "Br 4p": 0.21}}, "structure": {"cell": {"a": 7.154, "c": 9.234}, "sites": [["Tl", "1a", 0, 0, 0], ["Tl", "2d", "1/3", "2/3", 0.3852], ["Cu", "2d", "1/3", "2/3", 0.8047], ["Pd", "1b", 0, 0, 0.5], ["Br", "2d", "1/3", "2/3", 0.0518], ["Br", "6i", 0.1626, 0.8374, 0.6741]], "relaxed_in": "r²SCAN+U+rVV10 (U = 3 eV on Cu)", "starting_structure": "a calculated one from the Alexandria database"}, "ground_state": {"method": "r²SCAN+U+rVV10", "program": "our DFT code", "energy_above_hull_meV_per_atom": 66, "magnetic_order": "ferromagnetic", "kind_of_order_is_decided_in_this_method": false}, "notes_on_the_results": {"notes": ["Part of Tl 6p lies far down, among the s bands, which pull its lower mark down to −15.3 eV, and can pull its centre too, which comes out at −5.00 eV, so neither is given as a value.", "Within 1.5 eV of the Fermi level the density of states, per eV and atom and averaged over about 0.1 eV, is highest (2.11) at the lower end of that range. Within 1.5 eV of the Fermi level it is lowest (0.000) at the upper end of that range.", "The remaining notes are on the crystal's structure and ground state.", "The magnetic order is undecided, since the lowest states are too close to rank with confidence.", "The crystal comes out as a metal with its U, which suits insulators: a U favours moments, and an order of charges or orbitals that would open a gap can be missed."]}, "run_times": {"this_property": ["Our DFT code, r²SCAN+U+rVV10 single point with density of states, 2 runs (14 atoms, 847-point k-mesh for the density of states, spin-polarised): 2.6 min (144 k-points) and 3.0 min (486 k-points) on 16 vCPUs (Intel Xeon)."]}}